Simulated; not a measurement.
{"formula": "Sr2PtIn2", "space_group": "C2/m", "property": "orbital make-up of the electronic states", "method": {"name": "r²SCAN, with Löwdin's projections of the states", "program": "our DFT code", "known_error": "In our tests on 61 crystals, our DFT code and VASP agreed within 0.05 eV on a centre and 1 point on a share nine times in ten, but another choice of orbitals often changes a share by 10 to 60% of itself, and typically moves a centre by 0.1 eV, or by 0.3 for an early metal's d and 0.7 for a metal's p."}, "notes": ["Our DFT code projects the states on free atoms' orbitals, made orthogonal by Löwdin's method, and our own script averages over energy, so counts and shares are approximate.", "A shell's centre is the mean energy of the middle 80% of its filled states, over all its element's atoms, and its marks are the means around their 10% and 90% points. Its count includes its share of the bonds, so a formally empty shell has one too.", "Energies are from the Fermi level, and states are counted down to −12 eV, or −17 for In 5s and In 5p. A shell may have gaps between its marks, so its centre is a mean and needn't be a level. Weight in a distant band can pull a mark far out, and the centre too.", "Densities of states are of both spins, and are converged to about 5%, except beside narrow peaks and in dips. Those at the Fermi level are averaged over about 0.1 eV, so beside a steep edge they take in its tail.", "The rest of the states lies in shells that aren't named, such as most elements' outer s, or in no orbital, as between the atoms. Most metals' empty p shells aren't projected on, so their neighbours' counts and shares take in part of that weight.", "The empty d shell of Sr is projected on for the shares, and not for the counts.", "The d shell of Sr is wide enough to take in part of the neighbours' states, so its weight at the Fermi level can be too high.", "These states are calculated without spin–orbit coupling, which would split In 5p and Pt 5d."], "values": {"filled_shells": {"Pt 5d": {"electrons_per_atom": 9.2, "centre_eV": -3.02, "lower_mark_eV": -3.9, "upper_mark_eV": -2.1}, "In 5s": {"electrons_per_atom": 1.5, "centre_eV": -5.37, "lower_mark_eV": -7.3, "upper_mark_eV": -1.8}, "In 5p": {"electrons_per_atom": 2.5, "centre_eV": -1.91, "lower_mark_eV": -4.8, "upper_mark_eV": -0.3}}, "states_at_the_fermi_level_per_eV_per_atom": 0.55, "mean_states_per_eV_per_atom_in_ranges_from_the_fermi_level": {"−1.5 to 0 eV": 0.5, "−0.3 to 0 eV": 0.54, "0 to 0.3 eV": 0.62, "0 to 1.5 eV": 0.56}, "shares_at_the_fermi_level_percent": {"In 5p": 50, "Sr 4d": 31, "Pt 5d": 8, "In 5s": 3, "the rest": 8}, "states_at_the_fermi_level_per_eV_per_atom_of_its_element": {"Sr 4d": 0.43, "Pt 5d": 0.22, "In 5s": 0.04, "In 5p": 0.68}}, "structure": {"cell": {"a": 11.931, "b": 4.449, "c": 12.098, "beta": 113.84}, "sites": [["Sr", "4i", 0.0092, 0, 0.1649], ["Sr", "4i", 0.1927, 0, 0.6228], ["Pt", "4i", 0.3057, 0, 0.1762], ["In", "4i", 0.3161, 0, 0.9444], ["In", "4i", 0.4778, 0, 0.6152]], "relaxed_in": "r²SCAN", "starting_structure": "a calculated one from the Alexandria database"}, "ground_state": {"method": "r²SCAN", "program": "our DFT code", "energy_above_hull_meV_per_atom": 35, "magnetic_order": "none"}, "notes_on_the_results": {"notes": ["Within 1.5 eV of the Fermi level the density of states, per eV and atom and averaged over about 0.1 eV, is highest (0.71) at +0.30 eV. Within 1.5 eV of the Fermi level it is lowest (0.32) at −1.20 eV."]}, "run_times": {"this_property": ["Our DFT code, r²SCAN single point with density of states, 2 runs (10 atoms, 9×9×9 k-mesh, 16×16×16 k-mesh for the density of states): 2.5 to 2.8 min each on 16 vCPUs (AMD EPYC).", "Of these, the runs added for the analysis of the shells (methods run: r²SCAN) used 45 vCPU-minutes.", "Of these, the runs added for the analysis of the Fermi level (methods run: r²SCAN) used 39 vCPU-minutes.", "A calculation may also rest on runs that weren't added for it."]}}